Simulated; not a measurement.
{"title": "The resistivity that dilute O adds to Nb", "method": "Plane-wave PAW DFT in our DFT code, at 570 eV with a Fermi–Dirac smearing of 0.1 eV. In a small cell of 64 sites, r²SCAN relaxed each defect from one or more shaken starts with no symmetry, and the lowest end was searched for lower electronic and magnetic states in each functional but LAK, which is run without spin, and only where r²SCAN finds no moment. A moment that gains under 0.01 eV is dropped. That form, and up to two within 0.2 eV of it, were then relaxed with their symmetry held in a large cell of 216 sites at the crystal's own lattice, which chose between them. The resistivity is that of a lone defect in the infinite metal, to all orders in the large cell's self-consistent potential (on 3×3×3 k-points), and is averaged over its equivalent sites and orientations. One at.% is one defect for each 100 of the crystal's atoms. PBEsol, RPBE and LAK take the same structure, scaled to their own volume of the crystal. It's the cold, dilute limit, with no phonons, clusters or Kondo effect, and with no spin–orbit coupling unless that is named.", "our tests": "In our r²SCAN tests on about ten symmetric defects in six good metals, a denser mesh or a smearing of 0.04 eV changed the resistivity by at most 2%, and a cell of half the size by at most 4% (or 5% for one very weak scatterer). On 28 impurities' places, about twice as many fresh starts of the same kinds found nothing lower by more than about 0.01 eV, but other kinds of start often did. The functionals' spread is no bound on the error. Every guest between the sites also had a separate search, which began with it in a host atom's place. That found a lower form for about one in twelve, all in compounds, and their records give that form or tell of it. About half of all the guests between the sites also had a wider search in VASP, which led to a form lower than ours for about 4% of them, so some of the rest probably have one too. Where H, B, C, N, O, F, P, S, Cl or Ar stands for a host atom, it was also searched from farther off that site. That found a lower form or pair at about one site in five, as their records say. Other guests had that search only in a few roomy hosts. About 600 of the searched sites also had a wider search in VASP, which led to a still lower form or pair at about 4% of them, so some of the rest probably have one too.", "lab check": "This method passed its lab check on elemental metals. The main method differed from the measured residual resistivities of 67 solutes and vacancies, in 12 elemental metals, by 30% on average, where our limit for passing is 35%. The 6 vacancies were off by a factor of 1.6 on average (5 too high), and the 12 solutes in cobalt by a factor of 1.6 on average (11 too low). The worst was a magnetic solute, too low by a factor of 4.9 in r²SCAN, but within a quarter in three other functionals. The main method differed from 6 less certain values, among them Ru's only two, by a factor of 2.3 on average. We found no measurement for Rh, Ir or a compound.", "host": {"formula": "Nb", "structure": "bcc", "space group": "Im-3m (229)", "a, b and c in r²SCAN, Å": [3.304, 3.304, 3.304]}, "defects": [{"defect": "O between the sites", "the added resistivity in the dilute limit, in µΩ·cm per at.%, as a mean over directions": {"r²SCAN": 4.66, "PBEsol": 4.41, "RPBE": 4.58, "LAK": 5.1}, "the methods' range, as % of their mean": 15, "that resistivity from the small cell, in r²SCAN": {"relaxed": 4.51}, "the relaxed defect, in r²SCAN": {"nearest atoms' distances from it, Å (and those of their sites in the perfect crystal)": ["2 Nb at 2.05 (1.65)", "4 Nb at 2.26 (2.34)"], "largest move of a host atom, Å": 0.4, "swelling of the crystal at a fixed number of sites, Å³, from the stress": 6.9, "Bader charge, e": -1.39}, "search": {"starts": 4, "of which ended in this form": 4}}, {"defect": "O bound to a vacancy on the Nb site", "the added resistivity in the dilute limit, in µΩ·cm per at.%, as a mean over directions": {"r²SCAN": 7.61, "PBEsol": 7.22, "RPBE": 7.51, "LAK": 8.31}, "the methods' range, as % of their mean": 14, "that resistivity from the small cell, in r²SCAN": {"relaxed": 7.63, "with the host's atoms left on their sites": 5.1}, "the relaxed defect, in r²SCAN": {"nearest atoms' distances from it, Å (and those of their sites in the perfect crystal)": ["1 Nb at 2.12 (1.71)", "4 Nb at 2.16 (2.34)"], "largest move of a host atom, Å": 0.4, "distance from the site's middle, Å": 1.59, "swelling of the crystal at a fixed number of sites, Å³, from the stress": -4.4, "Bader charge, e": -1.34}, "search": {"starts": 4, "of which ended in this form": 4}}], "where it sits": {"about": "Each place's energy over the lowest one's, in eV, with any host atom that it replaces returned to the crystal. Vibrations are left out, and this doesn't say how much dissolves.", "between the sites": {"r²SCAN": 0.0, "PBEsol": 0.0, "RPBE": 0.0}, "bound to a vacancy on the Nb site": {"r²SCAN": 2.12, "PBEsol": 2.04, "RPBE": 1.88}}, "series": ["The resistivity of O between the sites in conductors for wiring", "The resistivity of foreign atoms between the sites of Nb", "The resistivity of O in place of an atom in conductors for wiring", "The resistivity of foreign atoms on the Nb site of Nb"], "structures, in r²SCAN": {"crystal": {"primitive vectors, Å": [[-1.6522, 1.6522, 1.6522], [1.6522, -1.6522, 1.6522], [1.6522, 1.6522, -1.6522]], "atoms, Å": ["Nb 0 0 0"], "supercell, in primitive vectors": [[6, 0, 0], [0, 6, 0], [0, 0, 6]]}, "O between the sites": {"place in the crystal, Å": [1.652, 1.652, 0.0], "nearest atoms, from there": ["O 0 0 0", "Nb 0 0 -2.051", "Nb 0 0 2.051", "Nb -1.6 -1.6 0", "Nb 1.6 -1.6 0", "Nb -1.6 1.6 0", "Nb 1.6 1.6 0", "Nb 0 -3.301 1.673", "Nb 3.301 0 -1.673", "Nb -3.301 0 -1.673", "Nb -3.301 0 1.673", "Nb 0 3.301 -1.673", "Nb 3.301 0 1.673", "Nb 0 3.301 1.673", "Nb 0 -3.301 -1.673", "Nb 1.685 1.685 -3.385", "Nb -1.685 1.685 -3.385", "Nb -1.685 -1.685 3.385", "Nb 1.685 -1.685 3.385", "Nb -1.685 1.685 3.385", "Nb 1.685 1.685 3.385", "Nb 1.685 -1.685 -3.385", "Nb -1.685 -1.685 -3.385"]}, "O bound to a vacancy on the Nb site": {"place in the crystal, Å": [0.0, 0.0, 0.0], "nearest atoms, from there": ["O 0 1.59 0", "Nb 1.531 1.62 -1.531", "Nb -1.531 1.62 -1.531", "Nb -1.531 1.62 1.531", "Nb 1.531 1.62 1.531", "Nb -1.6 -1.607 1.6", "Nb 1.6 -1.607 1.6", "Nb 1.6 -1.607 -1.6", "Nb -1.6 -1.607 -1.6", "Nb 3.33 0.004 0", "Nb -3.33 0.004 0", "Nb 0 0.004 3.33", "Nb 0 0.004 -3.33", "Nb 0 -3.354 0", "Nb 0 3.709 0", "Nb 0 -3.283 3.283", "Nb -3.283 -0.032 3.283", "Nb 3.283 -0.032 3.283", "Nb 0 -3.283 -3.283", "Nb 3.283 -0.032 -3.283", "Nb 3.283 -3.283 0", "Nb -3.283 -0.032 -3.283", "Nb -3.283 -3.283 0", "Nb 0 3.314 -3.285", "Nb 3.285 3.314 0", "Nb -3.285 3.314 0", "Nb 0 3.314 3.285"]}}, "run_times": ["r²SCAN relaxation of the perfect crystal in our DFT code (1 atoms): 4 s on 8 vCPUs (AMD EPYC).", "r²SCAN relaxations from several starts, without symmetry, in our DFT code, 2 runs (64 to 65 atoms): 854 to 1,370 s each on 16 vCPUs (AMD EPYC).", "r²SCAN search for lower electronic states in our DFT code, 2 runs (64 to 65 atoms): 902 to 1,548 s each on 16 vCPUs (Intel Xeon 6975P-C, Intel Xeon Platinum 8488C).", "PBEsol stresses of the perfect crystal, for its volume, in our DFT code (1 atoms): 7 s on 8 vCPUs (AMD EPYC).", "PBEsol search for lower electronic states in our DFT code, 2 runs (64 to 65 atoms): 467 to 1,087 s each on 16 vCPUs (AMD EPYC, Intel Xeon).", "RPBE stresses of the perfect crystal, for its volume, in our DFT code (1 atoms): 7 s on 8 vCPUs (AMD EPYC).", "RPBE search for lower electronic states in our DFT code, 2 runs (64 to 65 atoms): 320 to 589 s each on 16 vCPUs (Intel Xeon 6975P-C).", "r²SCAN relaxation in our DFT code, 2 runs (216 to 217 atoms): 425 to 587 s each on 16 vCPUs (AMD EPYC, Intel Xeon 6975P-C).", "r²SCAN residual resistivity in our DFT code, 5 runs (64 to 217 atoms): 81 to 827 s each on 16 vCPUs (AMD EPYC, Intel Xeon, Intel Xeon 6975P-C).", "PBEsol residual resistivity in our DFT code, 2 runs (216 to 217 atoms): 370 to 486 s each on 16 vCPUs (AMD EPYC).", "RPBE residual resistivity in our DFT code (217 atoms): 865 s on 16 vCPUs (Intel Xeon 6975P-C).", "LAK stresses of the perfect crystal, for its volume, in our DFT code (1 atoms): 10 s on 8 vCPUs (AMD EPYC).", "LAK residual resistivity in our DFT code, 2 runs (216 to 217 atoms): 724 to 1,238 s each on 16 vCPUs (Intel Xeon).", "r²SCAN single point on the perfect supercell in our DFT code, 2 runs (64 to 216 atoms): 40 to 46 s each on 16 vCPUs (AMD EPYC, Intel Xeon).", "PBEsol single point on the perfect supercell in our DFT code (216 atoms): 44 s on 16 vCPUs (AMD EPYC).", "RPBE single point on the perfect supercell in our DFT code (216 atoms): 43 s on 16 vCPUs (AMD EPYC).", "r²SCAN stresses of the perfect crystal, for its volume, in our DFT code (1 atoms): 8 s on 8 vCPUs (AMD EPYC).", "RPBE residual resistivity in our DFT code, in which at least one calculation stopped for want of memory: 269 s on 16 vCPUs (AMD EPYC).", "RPBE residual resistivity in our DFT code (216 atoms): 27 s on one H100."]}